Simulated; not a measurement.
{"formula": "LaAgMgTe3", "space_group": "P2_1/m", "property": "lattice thermal conductivity", "of": {"temperature_K": 300}, "method": {"name": "the phonons' Boltzmann equation with three-phonon, four-phonon and isotope scattering, and wave-like tunnelling between branches, on forces from r²SCAN+rVV10", "program": "The DFT code, phono3py 4.13 and FourPhonon 1.3, with our own scripts for the force constants", "known_error": "In our test of r²SCAN near 300 K on 7 crystals with such strongly damped phonons, it was typically a factor of 1.4 from the measured value, and mostly too low."}, "notes": ["The crystal is taken as perfectly ordered, and any mixing of its elements on one kind of site, as in a solid solution, would usually lower the conductivity, and greatly if their masses differ widely.", "The conductivity is a mean over directions, for the perfect lattice as it is at 0 K, whether or not that survives to this temperature.", "The force constants were fitted to the forces in 118 randomly displaced supercells, with Born charges found by perturbation theory with r²SCAN.", "The strongest bonds set the cubic forces' share, which says little of a loosely held atom.", "The carriers' medians are weighted by the heat that each mode carries, and that of the free path needn't be the product of the other two. These medians follow whichever modes still carry the heat, so more scattering can raise them.", "Branches are counted from the lowest at each wavevector.", "The phonons' mesh has 735 wavevectors, and a listed mode's share of the heat is that of all its equivalent wavevectors together. The modes nearest Γ also stand for the longer waves that the mesh misses, so their shares, and those of the lowest frequencies, depend on the mesh.", "Tunnelling between branches is in the conductivity, and is left out of the shares of the heat and of the medians.", "An element's sites are numbered in the order in which the structure lists them.", "Wavevectors q are in the reciprocal axes of the conventional cell.", "The values leave out spin–orbit coupling.", "The remaining notes are on the crystal's structure and ground state.", "r²SCAN+rVV10 puts Cu's and Ag's filled d levels too high, so such a compound's gap is typically 0.6 to 1.1 eV too narrow, and can close.", "With spin–orbit coupling a gap in r²SCAN+rVV10 is usually too narrow, so it needn't be nearer the real one than the gap without."], "caution": "Some of these results are doubtful; see the notes after them.", "structure": {"cell": {"a": 8.471, "b": 4.33, "c": 9.652, "beta": 103.38}, "sites": [["Ag", "2e", 0.0807, 0.25, 0.0793], ["La", "2e", 0.1935, 0.25, 0.749], ["Mg", "2e", 0.6661, 0.25, 0.6583], ["Te", "2e", 0.0952, 0.25, 0.3721], ["Te", "2e", 0.5727, 0.25, 0.3503], ["Te", "2e", 0.726, 0.25, 0.9812]], "relaxed_in": "r²SCAN+rVV10", "starting_structure": "a calculated one from the Alexandria database"}, "values": {"conductivity_W_per_m_K": 0.91, "conductivity_by_axis_W_per_m_K": {"a": 0.75, "b": 1.3, "c": 0.74}, "principal_conductivities_W_per_m_K": [0.65, 0.8, 1.3], "isotopically_pure_conductivity_W_per_m_K": 0.91, "conductivity_in_100_nm_grains_W_per_m_K": 0.72, "conductivity_by_axis_within_one_100_nm_grain_W_per_m_K": {"a": 0.58, "b": 1.1, "c": 0.53}, "frequency_below_which_heat_is_carried_in_100_nm_grains_cm-1": {"50%": 37, "90%": 106}, "percent_of_heat_by_the_lowest_three_branches_in_100_nm_grains": 54, "lattice_thermal_diffusivity_mm2_per_s": 0.64, "isochoric_heat_capacity_MJ_per_m3_K": 1.41, "heat_carriers": {"median_free_path_nm": 13, "median_speed_km_per_s": 1.5, "median_lifetime_ps": 8.2, "percent_of_heat_capacity_that_carries_half_the_heat": 0.91}, "frequency_below_which_heat_is_carried_cm-1": {"50%": 28, "90%": 99}, "percent_of_heat_by_frequency_cm-1": {"0 to 20": 33, "20 to 40": 31, "40 to 60": 14, "60 to 80": 7, "80 to 100": 6, "100 to 120": 5, "over 120": 5}, "percent_of_heat_by_branch": {"1": 25, "2": 20, "3": 19, "4": 7, "5": 3, "6": 3, "7 to 36": 23}, "modes_that_carry_the_most_heat": [{"branch": 1, "at": "q = (0, 0, 1/7)", "equivalent_wavevectors": 2, "frequency_cm-1": 9, "speed_km_per_s": 1.6, "lifetime_ps": 210, "percent_of_heat": 4.1}, {"branch": 1, "at": "q = (1/7, 0, 0)", "equivalent_wavevectors": 2, "frequency_cm-1": 10, "speed_km_per_s": 1.8, "lifetime_ps": 120, "percent_of_heat": 3.3}, {"branch": 3, "at": "q = (0, 1/15, 0)", "equivalent_wavevectors": 2, "frequency_cm-1": 19, "speed_km_per_s": 3.6, "lifetime_ps": 31, "percent_of_heat": 3.1}, {"branch": 3, "at": "q = (1/7, 0, −1/7)", "equivalent_wavevectors": 2, "frequency_cm-1": 23, "speed_km_per_s": 3.0, "lifetime_ps": 33, "percent_of_heat": 2.5}, {"branch": 1, "at": "q = (1/7, 1/15, 0)", "equivalent_wavevectors": 4, "frequency_cm-1": 13, "speed_km_per_s": 1.6, "lifetime_ps": 72, "percent_of_heat": 2.4}, {"branch": 1, "at": "q = (0, 1/15, 0)", "equivalent_wavevectors": 2, "frequency_cm-1": 10, "speed_km_per_s": 1.9, "lifetime_ps": 85, "percent_of_heat": 2.3}, {"branch": 2, "at": "q = (0, 0, 1/7)", "equivalent_wavevectors": 2, "frequency_cm-1": 9, "speed_km_per_s": 1.8, "lifetime_ps": 82, "percent_of_heat": 2.0}, {"branch": 3, "at": "q = (0, 1/15, 1/7)", "equivalent_wavevectors": 4, "frequency_cm-1": 26, "speed_km_per_s": 3.2, "lifetime_ps": 14, "percent_of_heat": 2.0}], "heat_capacity_weighted_anharmonic_linewidth_percent_of_frequency": 4.6, "cubic_forces_at_classical_thermal_displacements_percent_of_harmonic": 22, "four_phonon_percent_of_heat_carrying_phonons_scattering": 9, "tunnelling_percent_of_conductivity": 16}, "ground_state": {"method": "r²SCAN+rVV10", "program": "dft", "energy_above_hull_meV_per_atom": 30, "magnetic_order": "none"}, "notes_on_the_results": {"notes": ["The direction of the lowest principal value lies 37° from the normal to a and b.", "The conductivity would be 9% higher without four-phonon scattering, and unchanged in the relaxation-time approximation.", "Our own correction for the longest sound waves, which phono3py's mesh samples poorly, gives 12% of the conductivity.", "The grains' walls are taken to scatter every phonon. The conductivity in grains includes 0.15 W/(m K) of tunnelling, which was calculated again with the walls' scattering added to the modes' widths. The values by axis within one grain include tunnelling.", "Tunnelling isn't calculated again for the mean values without four-phonon scattering and with one isotope of each element, but is held at 0.15 W/(m K).", "By the fitted force constants, the lowest optical mode at Γ is 29 cm⁻¹, moving the atoms mostly along a, with 50% of its kinetic energy on Te (29% on Te3 and 14% on Te1), 37% on Ag and 12% on La; and the lowest mode of the waves that double the cell, at q = (1/2, 0, 1/2), is 18 cm⁻¹, with 54% of its kinetic energy on Te (36% on Te3 and 13% on Te2) and 40% on Ag. Under 40 cm⁻¹ the fit can be off by tens of cm⁻¹, and can hide a weak instability. A mode can be low because its atoms are heavy, so these shares needn't show which atom is held most loosely.", "At 300 K its phonons are strongly damped. Heat then also shifts their frequencies, which is left out, and can change the value by a third or more.", "A separate calculation of its harmonic spectrum, by frozen waves, found no imaginary mode at its own wavevectors."]}, "run_times": {"this_property": ["Drawing of randomly displaced supercells: 1 s on 4 vCPUs (AMD EPYC).", "r²SCAN+rVV10 single point, 122 runs: from 8 s (36 atoms, 8 k-points) to 67 s (60 atoms, 18 k-points) on 16 vCPUs (AMD EPYC), summing to 39 min.", "r²SCAN DFPT permittivity and Born charges with their ground state (12 atoms, 72 k-points, further k-points of its own for the field's response): 2.1 min on 16 vCPUs (Intel Xeon).", "phono3py and FourPhonon, phonon Boltzmann transport with three-phonon scattering and randomly sampled four-phonon processes, after a fit of force constants to given forces (12 atoms, 735 three-phonon q-points): 5.0 min on 16 vCPUs (Intel Xeon).", "Together these used 12 vCPU-hours."]}}